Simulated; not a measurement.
{"formula": "YRh3Zn2", "space_group": "P6/mmm", "property": "optical response and colour of a metal", "method": {"name": "r²SCAN", "program": "dft", "known_error": "In our tests on 21 metals, its reflectance near 633 nm missed the measured one by 4 percentage points in the median, but by 19 to 28 in copper, TiN and AuAl₂, and in an earlier test by 38 in VN."}, "notes": ["The spectrum is that of independent particles, without local fields or spin–orbit coupling. The free electrons' damping isn't calculated, but taken as 0.1 eV. The transitions between bands are smeared by 0.1 eV, and their lifetimes, which would smooth peaks and dips, are left out.", "A reflectance is a flat surface's at normal incidence, and the colour is that of its mirror reflection in daylight. They and ε are means over polarisations. The film is free-standing and has that mean ε, and the sunlight is AM1.5G. The sphere is far smaller than the wavelength, and a value for a range is a mean over photon energy.", "The lowest plasmon is taken as the first energy at which ε₁ rises through zero with an ε₂ under 2, or under 5 if that zero is sharp. The strongest peak of energy loss can lie far higher."], "structure": {"cell": {"a": 5.392, "c": 3.944}, "sites": [["Y", "1a", 0, 0, 0], ["Rh", "3g", 0.5, 0, 0.5], ["Zn", "2c", "1/3", "2/3", 0]], "relaxed_in": "r²SCAN", "starting_structure": "a calculated one from the Alexandria database"}, "values": {"unscreened_plasma_energy_of_free_electrons_eV": 4.55, "least_unscreened_plasma_energy_over_polarisations_eV": 3.76, "polarisation_of_plasmon_and_onset": "along c", "lowest_plasmon_eV": 7.62, "interband_onset_eV": null, "reflectance_percent": {"450 nm": 55, "550 nm": 62, "633 nm": 67, "650 nm": 68}, "permittivity_at_633_nm": {"ε1": -12, "ε2": 17}, "interband_ε2": {"0.5 eV": 59, "0.75 eV": 60, "1 eV": 66, "1.25 eV": 46, "1.5 eV": 29, "2 eV": 16, "3 eV": 10, "5 eV": 5.7}, "plasmonic_quality_−ε1/ε2_at_633_nm": 0.7, "colour_CIELAB": {"L*": 83, "a*": 2, "b*": 7, "C*": 8}, "sunlight_absorbed_by_an_opaque_piece_percent": 33, "daylight_through_a_10_nm_film_percent": 29, "width_of_hyperbolic_range_eV": 0.0, "absorption_of_a_small_sphere_in_water_um2_per_um3": {"400 to 700 nm": 20, "700 to 1350 nm": 3.4}, "mean_interband_ε2_from_800_to_2500_nm": 53}, "ground_state": {"method": "r²SCAN", "program": "dft", "energy_above_hull_meV_per_atom": 74, "magnetic_order": "none"}, "notes_on_the_results": {"notes": ["The free electrons' plasma energy is 4.55 eV (3.8 across c and 5.8 along c). The plasmon is given for light polarised along c, where the crystal conducts best. With the transitions between bands, the lowest plasmon lies at 7.62 eV, where that polarisation's ε₁ rises through zero and ε₂, with the free electrons' part, is 2.0. By axis, the lowest plasmons are: none under 8 eV (a zero at 0.43 eV is too damped) across c and 7.62 eV along c.", "Up to 8 eV, the mean ε₂ of the transitions between bands has a local peak of 67 at 0.9 eV. For light polarised along c, the ε₂ of the transitions between bands is already over 1 at 0.3 eV, the lowest energy that is looked at, so no onset is given. A clear window, in which it stays under 1 just above the plasmon, is looked for only where the plasmon lies under 5 eV.", "At 633 nm, depending on the polarisation, it reflects 64% across c and 72% along c, a contrast of 8 points.", "The absorption of a small sphere of it in water has no strong, clear peak between 0.5 and 5 eV, but rises to 83 μm² per μm³ by 5 eV. The sphere's plasmon needs ε₁ near −3.5 and a small ε₂.", "From 6.72 eV to 7.62 eV, ε₁ is negative for one polarisation and positive for another, and that is the widest of several such stretches. But to count as hyperbolic it has to be larger in size than ε₂ in both, and no such range is 0.05 eV wide. Within that stretch it comes nearest at 6.92 eV, where ε is 0.65 + 3.2i across c and −0.70 + 1.8i along c."]}, "run_times": {"this_property": ["r²SCAN single point with independent-particle optics (6 atoms, 704 k-points, 95 bands, k·p interpolation between the k-points): 54 s on 4 vCPUs (AMD EPYC)."]}}